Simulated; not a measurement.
{"formula": "MgCdSi2As4", "space_group": "I-4", "property": "Pockels effect", "method": {"name": "r²SCAN perturbation theory for χ⁽²⁾, the Raman tensors, the Born charges and the vibrations at Γ, in a clamped cell at 0 K and at low optical frequency", "program": "The DFT code, with our own scripts for combining those by Veithen, Gonze and Ghosez's formula", "known_error": "The error of these figures isn't known, since our tests against measurement counted no such run."}, "notes": ["The remaining notes are on the crystal's structure and ground state.", "The gap in r²SCAN is typically 20 to 30% too narrow, by our tests."], "caution": "Some of these results are doubtful; see the notes after them.", "values": {"largest_r_pm_per_V": null, "largest_n3r_pm_per_V": null, "largest_n3r_over_the_permittivity_along_the_field_pm_per_V": null}, "structure": {"cell": {"a": 5.912, "c": 10.823}, "sites": [["Mg", "2a", 0, 0, 0], ["Cd", "2c", 0, 0.5, 0.25], ["Si", "2b", 0, 0, 0.5], ["Si", "2d", 0, 0.5, 0.75], ["As", "8g", 0.2114, 0.2535, 0.6229]], "relaxed_in": "r²SCAN", "starting_structure": "a calculated one from the Open Quantum Materials Database"}, "ground_state": {"method": "r²SCAN", "program": "dft", "energy_above_hull_meV_per_atom": 0, "magnetic_order": "none"}, "notes_on_the_results": {"notes": ["This run failed a check, so its figures are only in these notes, as calculated, and aren't given as values. The program's own bound on the numerical error of its third-order response, in r²SCAN, stayed over a quarter of the largest entry on the meshes that were tried.", "The electrons' response keeps r²SCAN's own gap, which is about 1.6 eV on its k-mesh, though a mesh can miss the band edges. The cell is clamped, as above its acoustic resonances, so the part that a piezoelectric strain adds is left out.", "r in pm/V, with its electrons' and its ions' parts in brackets, and x, y and z along a, b and c: r₆₃ = −3.27 (−3.54, +0.27), r₄₁ = −3.19 (−3.52, +0.33), r₁₃ = −0.06 (−0.02, −0.04), r₅₁ = −0.03 (−0.02, −0.01), and symmetry gives the rest.", "The largest coefficient for any polarisation of the light and direction of the field is 3.72 pm/V, for light polarised at θ = 55° from z and φ = 44° from x, and a field at θ = 53° from z and φ = 45° from x. The clamped permittivity along that field is 12.2.", "Of that coefficient, taken as positive, the electrons give +4.07 pm/V and the ions −0.36. The ions' largest parts come from the vibrations at 131 cm⁻¹ (−0.16 pm/V, with its kinetic energy 70% on As and 16% on Si), 365 cm⁻¹ (−0.09 pm/V, with 72% on Si and 27% on As) and 288 cm⁻¹ (−0.08 pm/V, with 80% on Mg and 18% on As).", "The electrons' refractive index n at low frequency is 3.151 for light polarised across c and 3.160 along it. A field E changes the refractive index n by −n³rE/2.", "The product n³r reaches 117 pm/V, for about the same light and field as r.", "The ratio of n³r to the clamped permittivity along the field reaches 9.57 pm/V, for about the same light and field as r.", "The k-points, the basis and the real-space grids leave an error of up to about 41% of the largest entry of χ⁽²⁾ or of the Raman tensors. That is the program's own bound, whose part from the k-points was 2 to 25 times the true error in our tests."]}, "run_times": {"this_property": ["r²SCAN DFPT Raman tensors and χ⁽²⁾ with their ground state, 2 runs (8 atoms, 8×8×8 k-mesh for the field's response in a reduced basis): 14 min (4×4×4 k-mesh) and 16 min (6×6×6 k-mesh) on 16 vCPUs.", "r²SCAN DFPT Γ-point phonons, permittivity and Born charges with their ground state (8 atoms, 75 k-points, 672-point k-mesh for the field's response in a reduced basis): 9.8 min on 16 vCPUs (AMD EPYC).", "Together these used 11 vCPU-hours."]}}